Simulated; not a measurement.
{"formula": "Sr3Hf2O7", "space_group": "I4/mmm", "property": "large polarons", "method": {"name": "r²SCAN, by Fröhlich's model and Feynman's solution of it, from the band masses, the Born charges and the vibrations at Γ", "program": "dft", "known_error": "In our tests on six simple semiconductors and halides, the electrons' coupling lay within 20% of the value that follows from measurements in five (listed by Devreese, arXiv:cond-mat/0004497) and was half of it in CuCl (whose measured phonon we took from memory), and holes, edges of d or f bands and compounds of Pb, Bi or Po weren't tested."}, "notes": ["Spin–orbit coupling is left out. Where an edge is made of the levels of Hf, other than s levels, it can change that carrier's mass severalfold, and the other values change with the mass.", "Masses are in electron masses, at the polar phonons' energy from each band edge, and α is the Fröhlich coupling. The model leaves out short-range forces, which can trap a carrier whatever its α.", "Here k is in the reciprocal vectors of the cell that is given.", "The remaining notes are on the crystal's structure and ground state.", "The gap in r²SCAN is typically 20 to 30% too narrow, by our tests."], "caution": "The crystal's structure or ground state is in some doubt; see the notes after the results.", "structure": {"cell": {"a": 4.108, "c": 20.902}, "sites": [["Sr", "2a", 0, 0, 0], ["Sr", "4e", 0, 0, 0.1865], ["Hf", "4e", 0, 0, 0.4004], ["O", "2b", 0, 0, 0.5], ["O", "4e", 0, 0, 0.3014], ["O", "8g", 0, 0.5, 0.0979]], "relaxed_in": "r²SCAN", "starting_structure": "a calculated one from the Alexandria database"}, "values": {"electron_frohlich_coupling": 3.31, "electron_polaron_binding_meV": 189, "electron_polaron_mass_m_e": 1.6, "hole_frohlich_coupling": 5.35, "hole_polaron_binding_meV": 315, "hole_polaron_mass_m_e": null, "mean_longitudinal_polar_phonon_meV": 54}, "ground_state": {"method": "r²SCAN", "program": "dft", "energy_above_hull_meV_per_atom": 27, "magnetic_order": "none"}, "notes_on_the_results": {"notes": ["ε∞ is 3.89 and ε₀ is 105, and 1/ε∞ − 1/ε₀, as a mean over directions, is 0.245. The longitudinal polar modes that screen most lie between 17 and 93 meV. One mean stands for them only roughly.", "Electrons, at Γ: the conductivity mass is 0.53, and α uses ⟨√m⟩² = 0.68. Summed over the polar modes, α is 3.31, and with a mean phonon of 55 meV the length √(ħ/2mω) is 10.1 Å. The polaron is bound by 189 meV, and its mass is 1.6. With the band's anisotropy, the coupling is taken to add to the polaron's mass as α = 4.42 would in a round band. By direction and band, the masses run from about 0.35 to 6.1 or more, so one mass stands for them only roughly.", "Holes, at the zone-boundary point k = (0.5, 0.5, 0): the conductivity mass is 1.5, and α uses ⟨√m⟩² = 1.7. Summed over the polar modes, α is 5.35, and with a mean phonon of 54 meV the length √(ħ/2mω) is 6.4 Å. The polaron is bound by 315 meV, and its mass is 12. With the band's anisotropy, the coupling is taken to add to the polaron's mass as α = 6.14 would in a round band. By direction and band, the masses run from about 0.96 to 4.6 or more, so one mass stands for them only roughly. The polaron's mass counts as no value, since at so strong a coupling it rises steeply with any error in α, and the carrier may trap itself. Another valley at Γ, 0.14 eV further from the gap, is left out.", "The remaining notes are on the crystal's structure and ground state.", "Another structure of this formula, one from the Materials Project in space group Ccce, lies 15 meV per atom below the crystal."]}, "run_times": {"this_property": ["r²SCAN DFPT Γ-point phonons, permittivity and Born charges with their ground state (12 atoms, 64 k-points, further k-points of its own for the field's response): 26 s on 16 vCPUs (AMD EPYC).", "r²SCAN single point with band energies, 4 runs (12 atoms, 64 k-points): from 7 s (bands at 3 k-points) to 16 s (bands at 42 k-points) on 4 vCPUs (AMD EPYC), summing to 43 s.", "Together these used 9.8 vCPU-minutes."]}}